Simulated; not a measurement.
{"formula": "Sr3Fe2(SeO3)6", "space_group": "R-3c", "property": "electronic permittivity and Born charges", "method": {"name": "HSE06 perturbation theory, with the ions held, on the structure from r²SCAN+U (U = 2.5 eV on Fe), in its magnetic order", "program": "dft", "known_error": "In our tests of HSE06 on 15 magnetic insulators, beside four in which it gave no value or didn't finish, the electronic permittivity was typically 6% from the measured one, and no crystal's mean error was much over 10%, except in two compounds of Eu, whose values were 20 and 51% too high."}, "notes": ["The indices and the reflectance, at normal incidence, hold well below the gap and above the vibrations, and the polarisability is by Clausius and Mossotti's relation. A single permittivity is a mean over directions, and the single index and the reflectance follow from the mean electronic permittivity. The principal indices are listed lowest first, and the birefringence is their spread.", "Tensors have x along a and y in the plane of a and b, and a Born tensor is that of the atom at its site's listed position, with a row for each direction of the field. An element's sites are numbered in the structure's order.", "The structure's stability wasn't tested in HSE06.", "The remaining notes are on the crystal's structure and ground state.", "In our tests on oxides, the gap in r²SCAN with a U missed measured ones by 0.5 eV on average, and was about as often too wide as too narrow.", "r²SCAN+U can choose the wrong magnetic order, or give one to a crystal that really has none."], "structure": {"cell": {"a": 8.823, "c": 39.382}, "sites": [["Sr", "18e", 0.4124, 0, 0.25], ["Fe", "6a", 0, 0, 0.25], ["Fe", "6b", 0, 0, 0], ["Se", "36f", 0.0019, 0.2859, 0.8043], ["O", "36f", 0.0386, 0.1973, 0.0313], ["O", "36f", 0.0619, 0.2379, 0.3882], ["O", "36f", 0.0968, 0.2141, 0.2194]], "relaxed_in": "r²SCAN+U (U = 2.5 eV on Fe)", "starting_structure": "a calculated one from the Materials Project"}, "values": {"electronic_permittivity": 3.3, "refractive_index": 1.82, "principal_refractive_indices": [1.751, 1.85, 1.85], "birefringence": 0.099, "reflectance_below_the_gap": 0.084, "electronic_polarisability_Å3_per_formula_unit": 45.9, "electronic_permittivity_tensor": [[3.42, 0, 0], [0, 3.42, 0], [0, 0, 3.06]], "born_charges_e": [{"site": "Sr", "mean": 2.58, "tensor": [[3.18, 0, 0], [0, 2.1, 0.1], [0, -0.25, 2.48]]}, {"site": "Fe1", "mean": 3.95, "tensor": [[3.82, 0, 0], [0, 3.82, 0], [0, 0, 4.22]]}, {"site": "Fe2", "mean": 4.37, "tensor": [[4.52, -0.91, 0], [0.91, 4.52, 0], [0, 0, 4.08]]}, {"site": "Se", "mean": 2.7, "tensor": [[2.97, -0.59, -0.57], [-0.02, 3.1, 0.38], [-0.61, 0.71, 2.03]]}, {"site": "O1", "mean": -1.95, "tensor": [[-2.22, 1.07, 0.08], [0.97, -2.21, -0.45], [0.58, -0.78, -1.41]]}, {"site": "O2", "mean": -1.49, "tensor": [[-1.62, 0.34, -0.61], [0.2, -1.5, 0.68], [-0.19, 0.26, -1.36]]}, {"site": "O3", "mean": -1.94, "tensor": [[-1.99, -0.42, 0.86], [-0.74, -1.94, 1.12], [0.64, 0.66, -1.88]]}]}, "ground_state": {"method": "r²SCAN+U", "program": "dft", "energy_above_hull_meV_per_atom": 0, "magnetic_order": "ferrimagnetic"}, "notes_on_the_results": {"notes": ["The remaining notes are on the crystal's structure and ground state.", "Its opposed Fe moments are equal, as in an antiferromagnet, and it counts as ferrimagnetic only because no symmetry relates their sites."]}, "run_times": {"this_property": ["HSE06 single point (58 atoms, 2×2×2 k-mesh, spin-polarised): 1.7 min on 16 vCPUs (AMD EPYC).", "HSE06 DFPT permittivity and Born charges with their ground state (58 atoms, 2×2×2 k-mesh, further k-points of its own for the field's response, spin-polarised): 14 min on 32 vCPUs (AMD EPYC).", "Together these used 8.0 vCPU-hours."]}}